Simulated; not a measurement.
{"formula": "Ni2ZnGa2", "space_group": "P-3m1", "property": "optical response and colour of a metal", "method": {"name": "r²SCAN", "program": "dft", "known_error": "In our tests on 21 metals, its reflectance near 633 nm missed the measured one by 4 percentage points in the median, but by 19 to 28 in copper, TiN and AuAl₂, and in an earlier test by 38 in VN."}, "notes": ["The spectrum is that of independent particles, without local fields or spin–orbit coupling. The free electrons' damping isn't calculated, but taken as 0.1 eV. The transitions between bands are smeared by 0.1 eV, and their lifetimes, which would smooth peaks and dips, are left out.", "A reflectance is a flat surface's at normal incidence, and the colour is that of its mirror reflection in daylight. They and ε are means over polarisations. The film is free-standing and has that mean ε, and the sunlight is AM1.5G. The sphere is far smaller than the wavelength, and a value for a range is a mean over photon energy. The dip is the lowest clear local minimum from 390 to 750 nm, and its place is only rough.", "The lowest plasmon is taken as the first energy at which ε₁ rises through zero with an ε₂ under 2, or under 5 if that zero is sharp. The strongest peak of energy loss can lie far higher. Over 8 eV ε₁ often grazes zero, so the plasmon can be many eV wide, and another zero could have counted. Its energy hasn't been tested against measurement."], "values": {"unscreened_plasma_energy_of_free_electrons_eV": 6.15, "least_unscreened_plasma_energy_over_polarisations_eV": 5.69, "polarisation_of_plasmon_and_onset": "across c", "lowest_plasmon_eV": 14.58, "interband_onset_eV": null, "reflectance_percent": {"450 nm": 47, "550 nm": 41, "633 nm": 46, "650 nm": 49}, "permittivity_at_633_nm": {"ε1": -1.7, "ε2": 10}, "dip_in_reflectance": {"wavelength_nm": 570, "reflectance_percent": 40}, "interband_ε2": {"0.5 eV": 33, "0.75 eV": 22, "1 eV": 13, "1.25 eV": 16, "1.5 eV": 16, "2 eV": 9.3, "3 eV": 15, "5 eV": 10}, "plasmonic_quality_−ε1/ε2_at_633_nm": 0.17, "colour_CIELAB": {"L*": 71, "a*": 3, "b*": -5, "C*": 6}, "sunlight_absorbed_by_an_opaque_piece_percent": 41, "daylight_through_a_10_nm_film_percent": 37, "width_of_hyperbolic_range_eV": 0.0, "absorption_of_a_small_sphere_in_water_um2_per_um3": {"400 to 700 nm": 17, "700 to 1350 nm": 7.5}, "mean_interband_ε2_from_800_to_2500_nm": 18}, "structure": {"cell": {"a": 4.014, "c": 4.836}, "sites": [["Ni", "2d", "1/3", "2/3", 0.1472], ["Zn", "1a", 0, 0, 0], ["Ga", "2d", "1/3", "2/3", 0.6464]], "relaxed_in": "r²SCAN", "starting_structure": "a calculated one from the Alexandria database"}, "ground_state": {"method": "r²SCAN", "program": "dft", "energy_above_hull_meV_per_atom": 29, "magnetic_order": "none"}, "notes_on_the_results": {"notes": ["The free electrons' plasma energy is 6.15 eV (6.4 across c and 5.7 along c). The plasmon is given for light polarised across c, where the crystal conducts best. That polarisation's ε₁ first rises through zero at 2.14 eV, but with an ε₂ of 10 that is too damped to count as a plasmon. The lowest zero that is sharp, or has little loss, is the plasmon at 14.58 eV.", "Up to 8 eV, the mean ε₂ of the transitions between bands has local peaks of 15 at 2.6 eV and 12 at 4.4 eV. For light polarised across c, the ε₂ of the transitions between bands is already over 1 at 0.3 eV, the lowest energy that is looked at, so no onset is given. A clear window, in which it stays under 1 just above the plasmon, is looked for only where the plasmon lies under 5 eV.", "At 633 nm, by axis, ε is −3.2 + 11i across c and 1.3 + 8.6i along c. Depending on the polarisation, it reflects 51% across c and 37% along c, a contrast of 14 points.", "Between 0.5 and 5 eV, a small sphere of it in water absorbs with its most prominent peak at 3.84 eV, where its cross-section for each volume is 44 μm² per μm³ and ε is −1.3 + 8.3i for the polarisation that absorbs most. The sphere's plasmon needs ε₁ near −3.5 and a small ε₂.", "From 1.91 eV to 2.14 eV, ε₁ is negative for one polarisation and positive for another, and that is the widest of several such stretches. But to count as hyperbolic it has to be larger in size than ε₂ in both, and no such range is 0.05 eV wide. Within that stretch it comes nearest at 1.99 eV, where ε is −2.7 + 11i across c and 2.2 + 8.4i along c."]}, "run_times": {"this_property": ["r²SCAN single point with independent-particle optics (5 atoms, 972 k-points, 70 bands, k·p interpolation between the k-points): 54 s on 4 vCPUs (AMD EPYC)."]}}